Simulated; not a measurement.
{"title": "A matched pair for the selective deposition of HfO₂: Hf(NEtMe)₄, with aniline as the inhibitor, on Ru(0001) and on HfO₂", "precursor": "Hf(NEtMe)₄ [tetrakis(ethylmethylamido)hafnium]", "inhibitor": "aniline", "co-reactant": "H₂O [water]", "series": ["Selective deposition: each precursor, after aniline, on two surfaces. The first is bare Ru(0001), and the second is amorphous HfO₂ with 6.7 OH per nm²", "Selective deposition: Hf(NEtMe)₄ [tetrakis(ethylmethylamido)hafnium], after each inhibitor, on two surfaces. The first is bare Ru(0001), and the second is amorphous HfO₂ with 6.7 OH per nm²"], "method": "Plane-wave PAW DFT, on periodic slabs. Learned potentials quenched any glass and proposed the poses and paths, and r²SCAN+rVV10 refined the lowest, so it gives the structures, bond lengths and charges. The other functionals' energies are single points on those structures, with hybrids only where the slab has a gap. A lower pose or path may exist, and only a few sorts of first reaction were searched. On a layer those were up to three sorts at what is left of the surface, and one attack on the inhibitor.", "known_errors": "Such calculations failed our test of whether they predict a measured selectivity. A kinetic rule, which we fixed beforehand, turned their energies into a call of growth on one surface, on the other, or with no selectivity. It was right for 22 of 50 published cases (44%), where always saying “no selectivity” is right for 25. Of the 25 selective cases it got 6 and had 3 backwards, and it called 9 of the other 25 selective. Where all the functionals agreed it was right for 19 of 38. On 24 further cases it got 11, as does that same guess. This tests the slabs, the energies and that rule together, and says nothing of any one energy's accuracy. The simpler comparisons of rates that are given here weren't tested themselves, and neither they nor the methods' agreement should be read as a forecast of whether or where a film grows. Each surface is one small, ideal patch, which is taken to stay as it is. A rate is that of the most reactive site that was found, however scarce, so a face with few such sites can seem as reactive as one with many. Steps, grain boundaries, dirt, later reactions, the precursor's decomposition in the gas and the growth of nuclei are left out, so a ratio of first steps' rates isn't a film's selectivity. This method's transition states missed our check against measurements: r²SCAN+rVV10 put 18 of 19, mostly of small molecules on silicon and metals, lower against the gas than experiments do, and was off by 0.38 eV on average (76% of their mean size, or 3.7 decades in a rate at 250 °C), and rev-vdW-DF2 by 0.30 eV (59%). A second check judged r²SCAN+rVV10's mean errors by pass marks that we fixed beforehand. Its measurements are mostly of small molecules, and its desorptions mostly of weakly bound ones, near 200 K. The 55 free-energy barriers to desorption from metals were 22% off, mostly too high, which passes, but is no better than guessing one value for all (rev-vdW-DF2 was 30% off, mostly too low, and misses). Without Au and Ag r²SCAN+rVV10's error is 32%, which would miss. The 31 on bare oxides and graphite were 18% off, which passes (rev-vdW-DF2 was 29% off, and misses). The 20 prefactors of desorption were 1.5 decades off, mostly too high, which only just passes, but is no better than guessing one value for all. The 16 free-energy barriers to a first reaction on metals were 26% off, mostly too low, which misses (rev-vdW-DF2 was 26% off, mostly too low, and misses). The 14 free-energy barriers to a layer's decomposition on metals were 51% off, mostly too high, which misses, and is no better than guessing one value for all (rev-vdW-DF2 was 50% off, and misses). The worst was four times too high, in a perfect layer that left its fragments no free site, and 3 more layers gave no value. The 10 chances that a precursor reacts at a collision were 4.2 decades off, too high in 8, which misses, and is no better than guessing one value for all (rev-vdW-DF2 was 4.0 decades off, too high in 8, and misses). About half of those references are our estimates from the dose that saturates a face, whereas the calculation is for its best site. The 12 chances that H₂ or CH₄ reacts at a collision with a metal were 1.6 decades off, too high in 12, which passes (rev-vdW-DF2 was 1.0 decades off, too high in 10, and passes). The 43 full layers' densities were 27% off, which misses. On metals the outcome was right for 42 of 43 molecules that react on heating, and 18 of 27 that leave whole, which misses. Another 5 of its slowest cases hadn't ended. No rate was checked for a precursor of Mo, Ru or Hf, on a native oxide, or for any precursor on a layer.", "definitions": "Energies are electronic ones, in eV, with no zero-point term. A binding energy, a top and a reaction energy count from the surface and the molecule apart, and are negative where they lie lower. A reaction's top is its highest saddle, or what stands in for one, and its products may lie higher still. Its barrier is that top above the whole molecule's bound state, as it's given. No barrier was searched between that state and the gas or a path's start, so the desorption barrier is taken as the binding's size. A reaction's values are those of the site where its path was followed, and its product may lie lower at another. A table of the fastest reaction's rates takes each method's own fastest at each temperature. But on a layer each reaction's way in from the gas was followed too, and gives the top where it's the harder step. A layer's loss counts from the intact layer, with any co-reactant apart. It's that of one of the better-held molecules, so a weaker one may go sooner, and the last ones later. A method that has no value for it is given r²SCAN+rVV10's in the fates. Those and the uptakes are a freshly dosed layer's, before any co-reactant. A star marks what is bound to the surface, and ·H a molecule or ligand that has taken up a hydrogen.", "rates": {"about": "Rates are by transition-state theory, from each named method's energies on r²SCAN+rVV10's structures, with a value for each temperature. The spread is the range of the methods' logarithms. rev-vdW-DF2 and optB88-vdW are close kin, so their agreement shows little. Gases are ideal, with their translation, rigid rotation, symmetry number and spin. Calculated vibrations are r²SCAN+rVV10's harmonic ones, of the whole molecule and of the surface's light atoms that it engages. A small imaginary one counts as real, and any under 50 cm⁻¹ is raised to that. Estimated vibrations come from a rule of ours, which turns a gas's rigid motions into soft vibrations and is fitted to calculated ones, so their prefactors are only typical ones. On 919 calculated states, most of them outside that fit, it misses the free energy's thermal part by 12% on average (about 13-fold in a rate at 280 °C), and by far more with bulky ligands, so it's shifted to match a like calculated state where there is one. For a bulky precursor that is bonded or reacting on an insulator's layer, that shift instead comes from fits of ours to how tightly its structure is held, made on about 4,000 calculated states. With each face left out in turn, they miss those states' thermal part by 5% on average (about threefold in a rate at 250 °C). They're less sure in the most crowded states, and at a top that is no saddle. On a conductor's layer the same fits are used, and are less sure, since they were made on insulators. They're corrected there by half of their mean miss on the clean face, for that precursor or else for others. Every site is taken to cover 0.2 nm², to match the calculated one, to ignore its neighbours and to trap each molecule that strikes it while it's empty. Desorption follows from that by detailed balance. “At once” marks a constant over kT/h, about 10¹³ s⁻¹, where this theory fails and no spread is given. A reaction's rate is how fast an unreacted site is converted for good, if that were its only reaction. A product can fall back until its by-product leaves, or until a further step uses it up, which is assumed to take a second. Only the time that a site spends unreacted is counted, so a rate can exceed that step's. A layer's group that leaves as a molecule counts as lost only once it's in the gas. An H atom that splits off an arriving molecule on a metal is assumed not to return. The rate includes the wait for a molecule, so it can't exceed the collisions, and methods that all reach that limit may still differ on the barrier. Tunnelling, other conformers and a weakly bound molecule's free gliding are left out, so the spread isn't the whole error. These are single steps on an ideal face, and not rates of growth.", "celsius": [150, 250, 350], "pressures_Pa": {"precursor": 10, "inhibitor": 100, "co-reactant": 100}}, "surfaces": {"Ru(0001)": {"is": "bare Ru(0001)", "work_function_eV": {"r²SCAN+rVV10": 5.15}}, "HfO₂": {"is": "amorphous HfO₂ with 6.7 OH per nm²", "note": "This is one patch of 1.2 nm² of one glass, whose sites differ from each other and from other patches'.", "slab's_band_edges_from_the_vacuum_eV": {"r²SCAN+rVV10": {"highest_filled": -5.69, "lowest_empty": -1.4}, "HSE06-D3(BJ)": {"highest_filled": -6.39, "lowest_empty": -1.07}}}}, "precursor_on_the_clean_surfaces": {"Ru(0001)": {"cell": "1.01 nm², 64 atoms before the gas, 3×3 k-points and 510 eV", "doubts": ["Some of these results are doubtful; see the notes after them."], "whole_molecule": {"held_by": "3 bonds between its Hf and the face's Ru and 3 bonds between its N and the face's Ru", "shortest_distances_Å": {"its Hf to the face's Ru": 2.86, "its N to the face's Ru": 2.24}, "its_most_stretched_bond": "Hf–N, by 5%", "bader_charge_of_the_bound_molecule_e": 0.02, "binding_energy_eV": {"r²SCAN+rVV10": -3.86, "rev-vdW-DF2": -3.09, "optB88-vdW": -3.1, "spread": "0.77 eV (20%)"}, "vibrations": "calculated", "desorption": {"log10_prefactor_per_second_at_250_C": 23.8, "log10_rate_constant_per_second": {"r²SCAN+rVV10": [-22.4, -13.5, -7.6], "rev-vdW-DF2": [-13.2, -6.1], "optB88-vdW": [-13.3, -6.2, -1.4]}}}, "fastest_reaction_by_r²SCAN+rVV10_at_250_C": {"equation": "Hf(NEtMe)₄ → C₁₂H₃₁HfN₄* + H*, by C–H scission", "doubts": ["Some of these results are doubtful; see the notes after them."], "sort": "scission of one of its C–H bonds", "lengths_at_its_top_Å": {"C–H, parting": 1.52}, "bader_charge_of_the_gas's_atoms_at_its_end_e": -0.46, "barrier_eV": {"r²SCAN+rVV10": 0.4, "rev-vdW-DF2": 0.39, "optB88-vdW": 0.47, "spread": "0.08 eV (20%)"}, "top_eV": {"r²SCAN+rVV10": -3.46, "rev-vdW-DF2": -2.7, "optB88-vdW": -2.62, "spread": "0.84 eV (24%)"}, "vibrations": "calculated", "log10_prefactor_per_second_at_250_C": 13.1, "notes_on_the_results": {"doubts": ["On its path the molecule comes near its periodic image, so the values include that contact."]}}, "log10_rate_of_the_fastest_reaction_per_site_per_second": {"r²SCAN+rVV10": [4.1, 4.1, 4.0], "rev-vdW-DF2": [4.1, 4.1, 4.0], "optB88-vdW": [4.1, 4.1, 4.0], "spread": [0.0, 0.0, 0.0]}, "other_reactions": [{"equation": "Hf(NEtMe)₄ → Hf(NEtMe)₃* + NEtMe*", "doubts": ["Some of these results are doubtful; see the notes after them."], "r²SCAN+rVV10": {"top_eV": -3.25}, "notes_on_the_results": {"doubts": ["At 250 °C its product mostly falls back.", "Its top is a saddle that a separate search of ours found, and wasn't converged again here.", "On its path the molecule comes near its periodic image, so the values include that contact."]}}], "notes_on_the_results": {"doubts": ["The bound molecule comes within 2.4 Å of its periodic image, so its energy includes that contact."]}}, "HfO₂": {"cell": "1.19 nm², 105 atoms before the gas, 1×1 k-points and 540 eV", "doubts": ["Some of these results are doubtful; see the notes after them."], "whole_molecule": {"held_by": "1 bond between its Hf and the face's O, 1 bond between its N and the face's Hf and 1 hydrogen bond between its N and the face's H", "shortest_distances_Å": {"its Hf to the face's O": 2.15, "its N to the face's Hf": 2.41, "its N to the face's H": 1.9}, "its_most_stretched_bond": "Hf–N, by 13%", "bader_charge_of_the_bound_molecule_e": 0.06, "binding_energy_eV": {"r²SCAN+rVV10": -2.19, "rev-vdW-DF2": -1.8, "optB88-vdW": -2.23, "HSE06-D3(BJ)": -2.26, "ωB97M-V": -2.36, "spread": "0.56 eV (26%)"}, "vibrations": "calculated", "desorption": {"log10_prefactor_per_second_at_250_C": 23.3, "log10_rate_constant_per_second": {"r²SCAN+rVV10": [-1.6, 3.2, 6.4], "rev-vdW-DF2": [3.2, 7.0, 9.6], "optB88-vdW": [-2.0, 2.9, 6.1], "HSE06-D3(BJ)": [-2.3, 2.6, 5.9], "ωB97M-V": [-3.5, 1.6, 5.1], "spread": [6.7, 5.4, 4.5]}}}, "fastest_reaction_by_r²SCAN+rVV10_at_250_C": {"equation": "O–H* + Hf(NEtMe)₄ → O–Hf(NEtMe)₃* + HNEtMe", "doubts": ["Some of these results are doubtful; see the notes after them."], "sort": "exchange of its NEtMe with the face's O–H", "lengths_at_its_top_Å": {"O–H, parting": 1.12, "H–N, forming": 1.46, "Hf–O, forming": 2.67}, "barrier_eV": {"r²SCAN+rVV10": 0.04, "rev-vdW-DF2": 0.04, "optB88-vdW": 0.05, "HSE06-D3(BJ)": 0.07, "ωB97M-V": 0.11, "spread": "0.07 eV"}, "top_eV": {"r²SCAN+rVV10": -2.16, "rev-vdW-DF2": -1.76, "optB88-vdW": -2.18, "HSE06-D3(BJ)": -2.19, "ωB97M-V": -2.25, "spread": "0.49 eV (23%)"}, "reaction_energy_with_the_by_product_in_the_gas_eV": {"r²SCAN+rVV10": -2.32, "rev-vdW-DF2": -1.95, "optB88-vdW": -2.33, "HSE06-D3(BJ)": -2.55, "ωB97M-V": -2.5, "spread": "0.60 eV (26%)"}, "vibrations": "calculated", "log10_prefactor_per_second_at_250_C": 12.3, "notes_on_the_results": {"doubts": ["On its path the molecule comes near its periodic image, so the values include that contact."]}}, "log10_rate_of_the_fastest_reaction_per_site_per_second": {"r²SCAN+rVV10": [4.1, 4.1, 4.0], "rev-vdW-DF2": [4.1, 4.1, 4.0], "optB88-vdW": [4.1, 4.1, 4.0], "HSE06-D3(BJ)": [4.1, 4.1, 4.0], "ωB97M-V": [4.1, 4.1, 4.0], "spread": [0.0, 0.0, 0.0]}, "other_reactions": [{"equation": "Hf(NEtMe)₄ → HfC₁₂H₃₂N₄(H)*, with what it took from the face in brackets", "doubts": ["Its top is the highest structure on the lowest way through all that DFT's search calculated, and may be no true saddle."], "r²SCAN+rVV10": {"top_eV": -2.16}}, {"equation": "Hf(NEtMe)₄ → Hf(NEtMe)₃* + NEtMe*", "notes_on_the_results": {"doubts": ["At 250 °C its product mostly falls back."]}}], "notes_on_the_results": {"doubts": ["The bound molecule comes within 2.6 Å of its periodic image, so its energy includes that contact.", "The face has rearranged under the bound molecule, in that 1 of its Hf–O bonds parted. The binding includes that, and no barrier to it was searched for."]}}}, "inhibitor_on_the_clean_surfaces": {"Ru(0001)": {"cell": "1.01 nm², 64 atoms before the gas, 3×3 k-points and 510 eV", "whole_molecule": {"held_by": "3 bonds between its C and the face's Ru and 1 bond between its N and the face's Ru", "shortest_distances_Å": {"its C to the face's Ru": 2.15, "its N to the face's Ru": 2.21}, "its_most_stretched_bond": "C–C, by 4%", "bader_charge_of_the_bound_molecule_e": -0.29, "binding_energy_eV": {"r²SCAN+rVV10": -3.48, "rev-vdW-DF2": -3.03, "optB88-vdW": -2.75, "spread": "0.73 eV (21%)"}, "vibrations": "calculated", "desorption": {"log10_prefactor_per_second_at_250_C": 19.0, "log10_rate_constant_per_second": {"r²SCAN+rVV10": [-22.2, -14.3, -8.9], "rev-vdW-DF2": [-16.8, -10.0, -5.3], "optB88-vdW": [-13.5, -7.2, -3.0], "spread": [8.7, 7.1, 5.9]}}}, "fastest_reaction_by_r²SCAN+rVV10_at_250_C": {"equation": "aniline → NHPh* + H*, by N–H scission", "doubts": ["Some of these results are doubtful; see the notes after them."], "sort": "scission of its N–H bond", "lengths_at_its_top_Å": {"N–H, parting": 1.45}, "bader_charge_of_the_gas's_atoms_at_its_end_e": -1.01, "barrier_eV": {"r²SCAN+rVV10": 0.95, "rev-vdW-DF2": 0.91, "optB88-vdW": 0.94, "spread": "0.04 eV (4%)"}, "top_eV": {"r²SCAN+rVV10": -2.53, "rev-vdW-DF2": -2.12, "optB88-vdW": -1.8, "spread": "0.73 eV (29%)"}, "reaction_energy_eV": {"r²SCAN+rVV10": -3.47, "rev-vdW-DF2": -3.03, "optB88-vdW": -2.73, "spread": "0.74 eV (21%)"}, "vibrations": "calculated and estimated", "log10_prefactor_per_second_at_250_C": 13.3, "notes_on_the_results": {"doubts": ["By r²SCAN+rVV10 at 250 °C its H could return within a second, so its rate holds only if that H is carried off.", "Its reaction energy is that of a lower form of the product, to which no way was calculated."]}}, "log10_rate_of_the_fastest_reaction_per_site_per_second": {"r²SCAN+rVV10": [4.1, 5.3, 5.3], "rev-vdW-DF2": [4.6, 5.3, 5.3], "optB88-vdW": [4.2, 5.3, 5.3], "spread": [0.5, 0.0, 0.0]}, "other_reactions": [{"equation": "aniline → C₆H₆N* + H*, by C–H scission", "r²SCAN+rVV10": {"top_eV": -2.55, "reaction_energy_eV": -3.14}}]}, "HfO₂": {"cell": "1.19 nm², 105 atoms before the gas, 1×1 k-points and 540 eV", "whole_molecule": {"held_by": "1 bond between its N and the face's Hf and 1 hydrogen bond between its H and the face's O", "shortest_distances_Å": {"its N to the face's Hf": 2.45, "its H to the face's O": 1.93}, "bader_charge_of_the_bound_molecule_e": 0.05, "binding_energy_eV": {"r²SCAN+rVV10": -1.4, "rev-vdW-DF2": -1.18, "optB88-vdW": -1.42, "HSE06-D3(BJ)": -1.54}, "vibrations": "calculated", "desorption": {"log10_prefactor_per_second_at_250_C": 18.3, "log10_rate_constant_per_second": {"r²SCAN+rVV10": [3.1, 6.0, 8.0], "rev-vdW-DF2": [5.7, 8.1, 9.7], "optB88-vdW": [2.8, 5.8, 7.8], "HSE06-D3(BJ)": [1.4, 4.7, 6.9], "ωB97M-V": [1.9, 5.1, 7.2], "spread": [4.3, 3.4, 2.8]}}}, "fastest_reaction_by_r²SCAN+rVV10_at_250_C": {"equation": "OH* + aniline → NHPh* + H₂O", "sort": "condensation of its N–H with the face's O–H group", "lengths_at_its_top_Å": {"N–H, parting": 1.44, "H–O, forming": 1.11, "Hf–N, forming": 2.28}, "barrier_eV": {"r²SCAN+rVV10": 1.07, "rev-vdW-DF2": 1.0, "optB88-vdW": 1.08, "HSE06-D3(BJ)": 1.08, "ωB97M-V": 1.2, "spread": "0.20 eV (19%)"}, "top_eV": {"r²SCAN+rVV10": -0.33, "rev-vdW-DF2": -0.18, "optB88-vdW": -0.34, "HSE06-D3(BJ)": -0.45, "ωB97M-V": -0.29, "spread": "0.27 eV (82%)"}, "reaction_energy_with_the_by_product_in_the_gas_eV": {"r²SCAN+rVV10": 0.28, "rev-vdW-DF2": 0.39, "optB88-vdW": 0.29, "HSE06-D3(BJ)": 0.1, "ωB97M-V": 0.25, "spread": "0.29 eV (104%)"}, "desorption_barrier_of_the_by_product_eV": {"r²SCAN+rVV10": 0.63, "rev-vdW-DF2": 0.58, "optB88-vdW": 0.65, "HSE06-D3(BJ)": 0.58, "ωB97M-V": 0.6, "spread": "0.07 eV (11%)"}, "vibrations": "calculated", "log10_prefactor_per_second_at_250_C": 13.2}, "log10_rate_of_the_fastest_reaction_per_site_per_second": {"rev-vdW-DF2": [-0.7, 0.3, 0.8], "optB88-vdW": [-1.9, 1.1], "HSE06-D3(BJ)": [-0.9, 2.4, 3.2], "ωB97M-V": [-2.3, 1.2, 2.0]}, "other_reactions": [{"equation": "aniline → aniline*, which only swaps a proton with the face", "doubts": ["Some of these results are doubtful; see the notes after them."], "r²SCAN+rVV10": {"top_eV": -0.26, "reaction_energy_eV": -1.37}, "notes_on_the_results": {"doubts": ["At 250 °C its product mostly falls back.", "Its saddle is very loose, or another motion's.", "Bonds other than its own changed too, and the energies include that.", "Its product is the whole molecule again, so its energy is no scission's, and its rate is only that of the swap."]}}]}}, "inhibitor_layers": {"Ru(0001)": {"form": "a layer of C₆H₆N from aniline, held by N–Ru and C–Ru bonds (aniline → C₆H₆N* + ½ H₂)", "molecules_in_the_cell": 3, "molecules_per_nm2": 1.9, "height_Å": 2.6, "bonds_to_the_face": {"N–Ru": {"for_each_molecule": 1.0, "mean_Å": 2.14}, "C–Ru": {"for_each_molecule": 4.7, "mean_Å": 2.28}}, "share_of_the_face_hidden_from_above": 0.74, "widest_opening_from_above_Å": 3.6, "widest_opening_with_one_missing_Å": 6.8, "energy_of_adding_the_first_eV": {"r²SCAN+rVV10": -2.85, "rev-vdW-DF2": -2.47, "optB88-vdW": -2.26, "spread": "0.59 eV (21%)"}, "loss_by_H₂O": {"equation": "C₆H₆N* + H₂O → aniline + OH*", "doubts": ["Some of these results are doubtful; see the notes after them."], "top_eV": {"rev-vdW-DF2": -0.77, "optB88-vdW": -0.76}, "note": "In r²SCAN+rVV10 its top is crossed far faster than this, and the rate is set by the escape of what leaves.", "reaction_energy_with_the_by_product_adsorbed_eV": {"rev-vdW-DF2": -0.86, "optB88-vdW": -0.87}, "reaction_energy_with_the_by_product_in_the_gas_eV": {"r²SCAN+rVV10": 2.12, "rev-vdW-DF2": 1.84, "optB88-vdW": 1.59, "spread": "0.53 eV (25%)"}, "the_same_with_the_product_settled_to_a_lower_form_which_the_rates_do_not_use_eV": {"r²SCAN+rVV10": 1.93, "rev-vdW-DF2": 1.71}, "vibrations": "calculated", "notes_on_the_results": {"doubts": ["The layer is crowded, in that its weakest molecule gains 0.5 eV less than a lone one in r²SCAN+rVV10. Any one molecule's loss can relieve that, so a fast loss may only thin the layer."]}}}, "HfO₂": {"form": "a layer of C₆H₆N from aniline, held by N–Hf bonds, in place of some of the face's OH (aniline + OH* → C₆H₆N* + H₂O)", "molecules_in_the_cell": 5, "molecules_per_nm2": 4.2, "height_Å": 4.2, "bonds_to_the_face": {"N–Hf": {"for_each_molecule": 1.6, "mean_Å": 2.26}}, "share_of_the_face_hidden_from_above": 0.95, "widest_opening_from_above_Å": 1.2, "widest_opening_with_one_missing_Å": 2.3, "face's_protons_left_in_the_cell": {"O–H": 3}, "energy_of_adding_the_first_eV": {"r²SCAN+rVV10": 0.23, "rev-vdW-DF2": 0.34, "optB88-vdW": 0.24, "HSE06-D3(BJ)": 0.04, "ωB97M-V": 0.19, "spread": "0.30 eV (130%)"}, "loss_by_heat": {"equation": "C₆H₆N* + H* → aniline", "doubts": ["Some of these results are doubtful; see the notes after them."], "top_eV": {"r²SCAN+rVV10": 0.67, "rev-vdW-DF2": 0.63, "optB88-vdW": 0.62, "HSE06-D3(BJ)": 0.66, "ωB97M-V": 0.67, "spread": "0.05 eV (7%)"}, "reaction_energy_with_the_by_product_in_the_gas_eV": {"r²SCAN+rVV10": 1.11, "rev-vdW-DF2": 0.84, "optB88-vdW": 1.06, "HSE06-D3(BJ)": 1.26, "ωB97M-V": 1.13, "spread": "0.42 eV (38%)"}, "vibrations": "calculated and estimated", "log10_rate_per_molecule_per_second": {"r²SCAN+rVV10": [4.8, 6.9], "rev-vdW-DF2": [4.3, 6.7, 8.0], "optB88-vdW": [0.9, 4.2, 6.4], "HSE06-D3(BJ)": [0.2, 3.6, 5.9], "ωB97M-V": [0.3, 3.7, 6.0]}, "notes_on_the_results": {"doubts": ["A stretch of its way has no located saddle, and a higher one may lie there.", "Its top has no imaginary vibration among the atoms that were moved, so it's very flat, or needs more of the face to move.", "The layer is crowded, in that its weakest molecule gains 0.5 eV less than a lone one in r²SCAN+rVV10. Any one molecule's loss can relieve that, so a fast loss may only thin the layer."]}}, "loss_by_H₂O": {"equation": "C₆H₆N* + H₂O → aniline + OH*", "doubts": ["Some of these results are doubtful; see the notes after them."], "top_eV": {"r²SCAN+rVV10": -0.38, "rev-vdW-DF2": -0.27, "optB88-vdW": -0.34, "HSE06-D3(BJ)": -0.22, "ωB97M-V": -0.27, "spread": "0.16 eV (42%)"}, "reaction_energy_with_the_by_product_in_the_gas_eV": {"r²SCAN+rVV10": -0.2, "rev-vdW-DF2": -0.23, "optB88-vdW": -0.03, "HSE06-D3(BJ)": 0.04, "ωB97M-V": -0.04, "spread": "0.27 eV (135%)"}, "vibrations": "calculated", "notes_on_the_results": {"doubts": ["A stretch of its way has no located saddle, and a higher one may lie there.", "One of its bonds parts where no saddle was located, so its saddle is that of another stage.", "The layer is crowded, in that its weakest molecule gains 0.5 eV less than a lone one in r²SCAN+rVV10. Any one molecule's loss can relieve that, so a fast loss may only thin the layer."]}}, "notes_on_the_results": {"doubts": ["At 200 °C, with the inhibitor at 100 Pa and what it gives off at 0.1 Pa, this layer's free energy is about 1.2 eV a cell above that of the clean face, by r²SCAN+rVV10 and a lone molecule's thermal terms. So it would fill only with more of the inhibitor, or less of that gas."]}}}, "precursor_on_a_full_layer": {"Ru(0001)": {"cell": "1.57 nm², with 139 atoms in the slab and its layer, 2×2 k-points and a cutoff of 510 eV", "whole_molecule": {"held_by": "no bond or hydrogen bond, going by distances", "shortest_distances_Å": {"its H to the face's Ru": 2.7}, "height_of_its_Hf_above_the_undisturbed_layer's_highest_heavy_atom_Å": 3.3, "bader_charge_of_the_bound_molecule_e": -0.01, "binding_energy_eV": {"r²SCAN+rVV10": -1.2, "rev-vdW-DF2": -1.01, "optB88-vdW": -1.37, "spread": "0.36 eV (30%)"}, "vibrations": "estimated", "desorption": {"log10_prefactor_per_second_at_250_C": 20.4, "log10_rate_constant_per_second": {"r²SCAN+rVV10": [7.5, 10.0, 11.7], "rev-vdW-DF2": [9.8, 11.8, "at once"], "optB88-vdW": [5.5, 8.4, 10.3], "spread": [4.3, 3.4, null]}}}, "fastest_reaction_by_r²SCAN+rVV10_at_250_C": {"equation": "[C₆H₅N]H* + Hf(NEtMe)₄ → [C₆H₅N]Hf(NEtMe)₃* + HNEtMe, where the inhibitor's group is in square brackets", "sort": "an attack at the inhibitor's own N–H", "lengths_at_its_top_Å": {"N–H, parting": 1.33, "H–N, forming": 1.31, "Hf–N, forming": 2.39}, "barrier_eV": {"r²SCAN+rVV10": 0.6, "rev-vdW-DF2": 0.68, "optB88-vdW": 0.72, "spread": "0.12 eV (20%)"}, "reaction_energy_with_the_by_product_in_the_gas_eV": {"r²SCAN+rVV10": -0.94, "rev-vdW-DF2": -0.7, "optB88-vdW": -0.88, "spread": "0.24 eV (26%)"}, "desorption_barrier_of_the_by_product_eV": {"r²SCAN+rVV10": 0.63, "rev-vdW-DF2": 0.58, "optB88-vdW": 0.78, "spread": "0.20 eV (32%)"}, "vibrations": "estimated", "log10_prefactor_per_second_at_250_C": 11.9}, "log10_rate_of_the_fastest_reaction_per_site_per_second": {"r²SCAN+rVV10": [3.4, 1.9, 0.8], "rev-vdW-DF2": [0.3, -0.7], "optB88-vdW": [3.8, 2.3, 1.2]}, "other_reactions": [{"equation": "Hf(NEtMe)₄ → C₁₂H₃₁HfN₄* + H*, by C–H scission", "r²SCAN+rVV10": {"reaction_energy_eV": -1.08}}, {"equation": "Hf(NEtMe)₄ → Hf(NEtMe)₃* + NEtMe*", "r²SCAN+rVV10": {"reaction_energy_eV": -1.14}}]}, "HfO₂": {"note": "These take the layer as given, though r²SCAN+rVV10 doesn't show it to stay at 150 or 250 or 350 °C.", "cell": "1.19 nm², with 160 atoms in the slab and its layer, 1×1 k-points and a cutoff of 540 eV", "doubts": ["Some of these results are doubtful; see the notes after them."], "not_searched": ["The clean face's reaction Hf(NEtMe)₄ → Hf(NEtMe)₃* + NEtMe* wasn't searched here."], "whole_molecule": {"held_by": "no bond or hydrogen bond, going by distances", "shortest_distances_Å": {"its H to an inhibitor's H": 2.18}, "height_of_its_Hf_above_the_undisturbed_layer's_highest_heavy_atom_Å": 2.1, "bader_charge_of_the_bound_molecule_e": 0.0, "binding_energy_eV": {"r²SCAN+rVV10": -0.83, "rev-vdW-DF2": -0.74, "optB88-vdW": -1.13, "HSE06-D3(BJ)": -0.89, "ωB97M-V": -0.96, "spread": "0.39 eV (47%)"}, "vibrations": "estimated", "desorption": {"log10_rate_constant_per_second": {"r²SCAN+rVV10": [11.9, "at once", "at once"], "rev-vdW-DF2": ["at once", "at once", "at once"], "optB88-vdW": [8.3, 10.6, 12.2], "HSE06-D3(BJ)": [11.2, 13.0, "at once"], "ωB97M-V": [10.3, 12.3, "at once"]}}}, "fastest_reaction_by_r²SCAN+rVV10_at_250_C": {"equation": "O–H* + Hf(NEtMe)₄ → O–Hf(NEtMe)₃* + HNEtMe", "doubts": ["Some of these results are doubtful; see the notes after them."], "sort": "exchange of its NEtMe with the face's O–H", "lengths_at_its_top_Å": {"O–H, parting": 1.1, "H–N, forming": 1.52, "Hf–O, forming": 2.46}, "barrier_eV": {"r²SCAN+rVV10": 2.22, "rev-vdW-DF2": 2.29, "optB88-vdW": 2.1, "HSE06-D3(BJ)": 2.46, "ωB97M-V": 2.13, "spread": "0.36 eV (16%)"}, "reaction_energy_with_the_by_product_in_the_gas_eV": {"r²SCAN+rVV10": 0.54, "rev-vdW-DF2": 0.48, "optB88-vdW": 0.1, "HSE06-D3(BJ)": 0.53, "ωB97M-V": 0.45, "spread": "0.44 eV (81%)"}, "desorption_barrier_of_the_by_product_eV": {"r²SCAN+rVV10": 0.5, "rev-vdW-DF2": 0.24, "optB88-vdW": 0.48, "HSE06-D3(BJ)": 0.32, "ωB97M-V": 0.69, "spread": "0.45 eV (90%)"}, "vibrations": "estimated", "log10_prefactor_per_second_at_250_C": 10.5, "notes_on_the_results": {"doubts": ["Its saddle wasn't followed down to the reactants and the products.", "The search drew one of the face's own O atoms 2.7 Å up, and the energies include that. No barrier to that was calculated.", "The search drew one of the face's own O atoms 2.9 Å up in the products, and the energies include that. No barrier to that was calculated.", "Other bonds changed too, or an inhibitor was pushed up, and the energies include that."]}}, "log10_rate_of_the_fastest_reaction_per_site_per_second": {"r²SCAN+rVV10": [-23.2, -19.9, -17.7], "rev-vdW-DF2": [-25.1, -21.5, -19.0], "optB88-vdW": [-18.1, -15.9, -14.3], "HSE06-D3(BJ)": [-25.2, -21.6, -19.1], "ωB97M-V": [-20.5, -17.8, -15.9], "spread": [7.1, 5.7, 4.8]}, "other_reactions": [{"equation": "Hf(NEtMe)₄ → HfC₁₂H₃₂N₄(H)*, with what it took from the face in brackets", "doubts": ["Some of these results are doubtful; see the notes after them."], "r²SCAN+rVV10": {"reaction_energy_eV": 0.9}, "notes_on_the_results": {"doubts": ["At 250 °C its product mostly falls back.", "Its saddle wasn't followed down to the reactants and the products.", "Its product has a HfC₁₂H₃₃N₄ with no bond to the face or the layer. Whether that would stay wasn't calculated.", "The search drew one of the face's own O atoms 2.8 Å up, and the energies include that. No barrier to that was calculated.", "The search drew one of the face's own O atoms 2.2 Å up in the products, and the energies include that. No barrier to that was calculated.", "Other bonds changed too, or an inhibitor was pushed up, and the energies include that."]}}, {"equation": "[C₆H₅N]H* + Hf(NEtMe)₄ → [C₆H₅N]Hf(NEtMe)₃* + HNEtMe, where the inhibitor's group is in square brackets", "doubts": ["Its way in between the inhibitors wasn't followed all the way from the gas, and may have a higher point.", "Some of these results are doubtful; see the notes after them."], "r²SCAN+rVV10": {"reaction_energy_with_the_by_product_in_the_gas_eV": 1.06}, "notes_on_the_results": {"doubts": ["Other bonds changed too, or an inhibitor was pushed up, and the energies include that."]}}], "notes_on_the_results": {"doubts": ["The bound precursor comes within 2.6 Å of its periodic image, so its energy includes that contact."]}}}, "precursor_on_a_layer_with_one_molecule_missing": {"Ru(0001)": {"cell": "1.57 nm², with 126 atoms in the slab and its layer, 2×2 k-points and a cutoff of 510 eV", "not_searched": ["No further reaction was searched, since in the learned potential the precursor reacts freely with the face itself."], "whole_molecule": {"held_by": "bonding of its Hf to the face's Ru and bonding of its N to the face's Ru", "shortest_distances_Å": {"its Hf to the face's Ru": 2.88}, "height_of_its_Hf_above_the_undisturbed_layer's_highest_heavy_atom_Å": 0.4, "bader_charge_of_the_bound_molecule_e": 0.06, "binding_energy_eV": {"r²SCAN+rVV10": -3.12, "rev-vdW-DF2": -2.33, "optB88-vdW": -2.41, "spread": "0.79 eV (25%)"}, "vibrations": "estimated", "desorption": {"log10_prefactor_per_second_at_250_C": 25.0, "log10_rate_constant_per_second": {"r²SCAN+rVV10": [-11.6, -4.6, 0.2], "rev-vdW-DF2": [-2.2, 3.0, 6.5], "optB88-vdW": [-3.1, 2.3, 5.9], "spread": [9.4, 7.6, 6.3]}}}, "fastest_reaction_by_r²SCAN+rVV10_at_250_C": {"equation": "Hf(NEtMe)₄ → C₁₂H₃₁HfN₄* + H*, by C–H scission", "doubts": ["Some of these results are doubtful; see the notes after them."], "sort": "scission of one of its C–H bonds", "lengths_at_its_top_Å": {"C–H, parting": 1.53}, "barrier_eV": {"r²SCAN+rVV10": 0.55, "rev-vdW-DF2": 0.53, "optB88-vdW": 0.63, "spread": "0.10 eV (18%)"}, "top_eV": {"r²SCAN+rVV10": -2.57, "rev-vdW-DF2": -1.8, "optB88-vdW": -1.78, "spread": "0.79 eV (31%)"}, "reaction_energy_eV": {"r²SCAN+rVV10": -3.3, "rev-vdW-DF2": -2.47, "optB88-vdW": -2.42, "spread": "0.88 eV (27%)"}, "vibrations": "estimated", "log10_prefactor_per_second_at_250_C": 13.2, "notes_on_the_results": {"doubts": ["By r²SCAN+rVV10 at 250 °C its H could return within a second, so its rate holds only if that H is carried off."]}}, "log10_rate_of_the_fastest_reaction_per_site_per_second": {"r²SCAN+rVV10": [4.1, 4.1, 4.0], "rev-vdW-DF2": [4.1, 4.1, 4.0], "optB88-vdW": [4.1, 4.1, 4.0], "spread": [0.0, 0.0, 0.0]}}, "HfO₂": {"note": "These take the layer as given, though r²SCAN+rVV10 doesn't show it to stay at 150 or 250 or 350 °C.", "cell": "1.19 nm², with 149 atoms in the slab and its layer, 1×1 k-points and a cutoff of 540 eV", "doubts": ["Some of these results are doubtful; see the notes after them."], "not_searched": ["The clean face's reaction Hf(NEtMe)₄ → Hf(NEtMe)₃* + NEtMe* wasn't searched here."], "whole_molecule": {"held_by": "no bond or hydrogen bond, going by distances", "shortest_distances_Å": {"its H to an inhibitor's H": 2.03}, "height_of_its_Hf_above_the_undisturbed_layer's_highest_heavy_atom_Å": 1.1, "bader_charge_of_the_bound_molecule_e": -0.01, "binding_energy_eV": {"r²SCAN+rVV10": -0.98, "rev-vdW-DF2": -0.79, "optB88-vdW": -1.29, "HSE06-D3(BJ)": -1.03, "ωB97M-V": -1.17, "spread": "0.50 eV (51%)"}, "vibrations": "estimated", "desorption": {"log10_prefactor_per_second_at_250_C": 20.4, "log10_rate_constant_per_second": {"r²SCAN+rVV10": [10.1, 12.1, "at once"], "rev-vdW-DF2": [12.3, "at once", "at once"], "optB88-vdW": [6.4, 9.1, 10.9], "HSE06-D3(BJ)": [9.4, 11.6, 13.0], "ωB97M-V": [7.9, 10.3, 11.9], "spread": [5.9, null, null]}}}, "fastest_reaction_by_r²SCAN+rVV10_at_250_C": {"equation": "O–H* + Hf(NEtMe)₄ → O–Hf(NEtMe)₃* + HNEtMe", "doubts": ["Some of these results are doubtful; see the notes after them."], "sort": "exchange of its NEtMe with the face's O–H", "lengths_at_its_top_Å": {"O–H, parting": 1.32, "H–N, forming": 1.2, "Hf–O, forming": 3.62}, "barrier_eV": {"r²SCAN+rVV10": 1.27, "rev-vdW-DF2": 1.04, "optB88-vdW": 0.96, "HSE06-D3(BJ)": 1.32, "ωB97M-V": 1.46, "spread": "0.50 eV (39%)"}, "top_eV": {"r²SCAN+rVV10": 0.3, "rev-vdW-DF2": 0.25, "optB88-vdW": -0.33, "HSE06-D3(BJ)": 0.29, "ωB97M-V": 0.29, "spread": "0.63 eV (210%)"}, "reaction_energy_with_the_by_product_in_the_gas_eV": {"r²SCAN+rVV10": 0.61, "rev-vdW-DF2": 0.55, "optB88-vdW": 0.15, "HSE06-D3(BJ)": 0.56, "ωB97M-V": 0.46, "spread": "0.46 eV (75%)"}, "desorption_barrier_of_the_by_product_eV": {"r²SCAN+rVV10": 1.04, "rev-vdW-DF2": 0.81, "optB88-vdW": 1.09, "HSE06-D3(BJ)": 0.91, "ωB97M-V": 1.23, "spread": "0.42 eV (40%)"}, "vibrations": "calculated and estimated", "log10_prefactor_per_second_at_250_C": 12.2, "notes_on_the_results": {"doubts": ["Its saddle wasn't followed down to the reactants and the products.", "The search drew one of the face's own O atoms 2.1 Å up, and the energies include that. No barrier to that was calculated.", "The search drew one of the face's own O atoms 2.4 Å up in the products, and the energies include that. No barrier to that was calculated.", "Other bonds changed too, or an inhibitor was pushed up, and the energies include that."]}}, "log10_rate_of_the_fastest_reaction_per_site_per_second": {"r²SCAN+rVV10": [-5.9, -7.7, -7.2], "rev-vdW-DF2": [-8.0, -7.2, -6.7], "optB88-vdW": [-2.5, -2.4, -2.3], "HSE06-D3(BJ)": [-7.0, -7.6, -7.1], "ωB97M-V": [-4.1]}, "other_reactions": [{"equation": "Hf(NEtMe)₄ → HfC₁₂H₃₂N₄(H)*, with what it took from the face in brackets", "r²SCAN+rVV10": {"top_eV": -0.8, "reaction_energy_eV": -1.26}, "notes_on_the_results": {"doubts": ["At 250 °C its product mostly falls back."]}}, {"equation": "[C₆H₅N]H* + Hf(NEtMe)₄ → [C₆H₅N]Hf(NEtMe)₃* + HNEtMe, where the inhibitor's group is in square brackets", "doubts": ["Some of these results are doubtful; see the notes after them."], "r²SCAN+rVV10": {"reaction_energy_with_the_by_product_in_the_gas_eV": 0.18}, "notes_on_the_results": {"doubts": ["Other bonds changed too, or an inhibitor was pushed up, and the energies include that."]}}], "notes_on_the_results": {"doubts": ["The bound precursor comes within 2.8 Å of its periodic image, so its energy includes that contact."]}}}, "comparison": {"about": "These are calculated steps on ideal slabs, and no forecast of whether or where a film grows, even where the methods agree. A rule that we built on such steps called 22 of 50 published cases of selective deposition rightly (44%), where always saying “no selectivity” gets 25. What follows comes from the same states as the rates above. The precursor's uptake is how often an empty site gains it for at least a second. Where the bound molecule stays that long, every collision is assumed to count, less any that a calculated saddle before that state turns back. Otherwise it's the collisions times the chance of its likeliest reaction that leaves its central atom there. It has a range where a product can fall back or carry that atom off, or where the whole molecule, if it ignored its neighbours, would fill most sites but leaves within a second, as the further step that uses that state up takes a second or no time. Where r²SCAN+rVV10 has a by-product leave within that second, its calculated exit is the further step, and gives no range. By our own criterion the inhibitor stays where a lone molecule takes the layer's form within 100 s at 100 Pa, and then can't return to the gas within a second. A form that loses an H to a metal, or an acidic one to a bare metallic nitride's N or a metal's adsorbed O (whose hop to the metal is assumed), stays instead unless it's over 0.2 eV uphill in free energy, with that H adsorbed or gone as H₂ at 0.1 Pa, and always where we lack the H's energy. The layer is then taken to be complete, unless heat removes one of its molecules, or takes one over the top of a scission on a metal (other than a β hydrogen's), within a second, which may only thin it, and the precursor then has no rate. Nor has it where a form that wouldn't last crosses such a top, or loses one of two fragments other than H, sooner than it returns to the gas. Otherwise, where no form stays the surface is taken to be clean, though a few molecules may still break there, and where only another form does, whose layer wasn't calculated, the precursor has no rate. A layer is full by our own cut-off on what a further molecule gains, and a missing molecule's site is as it was before the inhibitor came. Further bonds, cross-links and reactions of a molecule's leftover ligands are left out, and only a few sorts of loss were searched. A form that has given off a by-product is assumed not to return, though on a hydroxylated oxide it might, by taking a neighbouring OH's proton.", "the_inhibitor's_fate": {"Ru(0001)": {"note": "These leave out its decomposition, which has no calculated rate.", "r²SCAN+rVV10": ["stays unless it decomposes", "stays unless it decomposes", "stays unless it decomposes"], "rev-vdW-DF2": ["stays unless it decomposes", "stays unless it decomposes", "stays unless it decomposes"], "optB88-vdW": ["stays unless it decomposes", "stays unless it decomposes", "stays unless it decomposes"]}, "HfO₂": {"r²SCAN+rVV10": ["thins or decomposes", "thins or decomposes", "thins or decomposes"], "rev-vdW-DF2": ["thins or decomposes", "thins or decomposes", "thins or decomposes"], "optB88-vdW": ["thins or decomposes", "thins or decomposes", "thins or decomposes"], "HSE06-D3(BJ)": ["thins or decomposes", "thins or decomposes", "thins or decomposes"], "ωB97M-V": ["reacts too slowly to stay", "thins or decomposes", "thins or decomposes"]}}, "log10_of_the_precursor's_uptake_on_Ru(0001)_over_that_on_HfO₂": {"without the inhibitor": {"r²SCAN+rVV10": [0.0, 0.0, 0.0], "rev-vdW-DF2": [0.0, 0.0, 0.0], "optB88-vdW": [0.0, 0.0, 0.0], "spread": [0.0, 0.0, 0.0]}}, "at_250_C": {"the inhibitor": "By r²SCAN+rVV10, on Ru(0001) the inhibitor stays unless it decomposes, and on HfO₂ it thins or decomposes. On Ru(0001) one more molecule would still lower the free energy, by about 0.2 eV, so a real layer may be denser, and may block better. On Ru(0001) no rate is given for the layer's loss by heat. On HfO₂ heat removes a better-held molecule of the layer in very roughly 10^-5 s (C₆H₆N* + H* → aniline, +1.1 eV). What that leaves can differ from the calculated gap. On HfO₂ H₂O removes a better-held molecule of the layer in very roughly 10^-4 s (C₆H₆N* + H₂O → aniline + OH*, -0.2 eV). What that leaves can differ from the calculated gap.", "without the inhibitor": "By r²SCAN+rVV10, on Ru(0001) the precursor binds by 3.9 eV and stays, and is assumed to be taken up at every collision, which is an upper limit, as any barrier on its way in is left out. On HfO₂ the precursor is taken up by reacting (O–H* + Hf(NEtMe)₄ → O–Hf(NEtMe)₃* + HNEtMe), at about 10^4 s⁻¹. Its calculated uptake is within tenfold on the two by all 3 methods. It's over 1 s⁻¹ on both by all 3 methods."}}}